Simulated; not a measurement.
{"material": "amorphous Ta₂O₅", "defect": "interstitial B", "method": "These results are calculated by density functional theory, in the hybrid HSE06 unless a key names another functional. The film is modelled by 6 periodic cells, with no surface, which were chosen from 8 for a low energy and a wide gap. First the learned potential PET-MAD-S 1.6 quenched them from the melt at about 70 K/ps, with springs to keep hot anions from pairing. r²SCAN then aged each by keeping whichever of over 100 local disturbances lowered it, and r²SCAN+rVV10 relaxed it to zero stress. Plain r²SCAN then relaxed its atoms once more. Each site is a random hollow of a cell. The film only relaxes about the defect, and isn't melted or annealed with it, so an impurity that was there during growth may be bonded otherwise. The search can move the defect by a bond or more, and to another place at each charge. Our plane-wave PAW DFT code relaxed each charge at fixed volume and spin, first in r²SCAN (500 eV) from distorted starts and from the neighbouring charges' structures, and then in HSE06 (450 eV) from the best of those, at Γ. Spin–orbit coupling and zero-point motion are left out. Charged cells have Kumagai and Oba's correction, and vertical levels that of Gake et al., both in our own code, with the film's dielectric constants from perturbation theory in r²SCAN, at Γ in one to three of its cells.", "known_error": "In our tests, mostly on vacancies, H and main-group guests in oxides and nitrides, a site's thermodynamic level in HSE06 moved by 0.05 eV in VASP at the same structures (root mean square), by 0.2 in a cell four times as large, and by 0.2 with 60% more starts, which moved a mean of six sites by 0.1. Most hardly moved, and a few by 1 eV or more. Those starts moved HSE06's vertical levels by 0.4 eV, and formation energies in both HSE06 and r²SCAN by 0.2, apart from two sites in Si₃N₄. Where we compared them, HSE06's gaps of such cells lay from about 1.5 eV under measured ones (SiO₂ and AlN) to about 1 over (Nb₂O₅), so whether a level near an edge is in a real film's gap isn't settled.", "check_against_measurements": "In HSE06, eleven vertical levels in amorphous oxides were 0.9 eV from measured absorption, photoemission and detrapping energies (root mean square), which misses our bar of 0.6, though an absorption also has the attraction that these leave out. The error in a change was 1.2 eV, against 2.1 for predicting none. HSE06's thermodynamic levels in two silicate glasses failed against redox potentials in melts: under 80% of pairs were in order, and changes were worse than predicting none. A melt compensates each charge and these cells don't, and the errors follow the defect's charge, by about 1 eV for each unit.", "definitions": "A level is the Fermi level at which two relaxed charges are equal in energy, whatever barrier lies between them. A vertical level keeps the atoms of its first charge, and has no attraction between electron and hole. Each method's edges are its own highest filled and lowest empty levels of the same cell with nothing added. They can be tail states, and they and the film's own traps can lie on the miscoordinated atoms that a fast quench leaves. U is the level at which a charge gains an electron less that at which it loses one. It is given only at sites where every carrier is on or beside the defect, and the spin on the B changes in both steps with no bond between anions made or broken, so its mean needn't be the difference of the mean levels. A carrier counts as spread if under about half of it lies in a sphere of 15 atoms' volume. So small a cell can't hold a shallow, hydrogen-like state. A state with no unpaired electron is spin-restricted. Each method has its own state of each charge, which is the lowest that it found, except that one with a spread carrier has to be 0.7 eV lower to count, and one with a carrier trapped elsewhere 0.5 eV. Charges that weren't tried can be lower, as the film itself can trap further carriers. A bond is any contact within 0.45 Å of the covalent radii's sum that no third atom bridges at over 80°. Formation energies have the Fermi level at the method's own valence edge, and exchange atoms with α-rhombohedral B. They leave out what the glass itself gained, where undoing the defect shows a gain. If the B held all the change, its formal valence would be the charge. An atom's spin or share is that in its Voronoi cell.", "charges_tried": ["+3", "+2", "+1"], "site": "4 of 6", "place_angstrom": [6.51, 3.07, 9.27], "the_host_cells_atoms_by_number_of_bonds_in_r2scan": {"O": {"2": 60, "3": 15}, "Ta": {"4": 1, "5": 14, "6": 14, "7": 1}}, "structure_before_relaxing_made_from_the_r2scan_host": {"lattice_angstrom": [[11.385, -0.149, 0.019], [-0.15, 11.592, -0.033], [0.018, -0.032, 11.585]], "positions_angstrom": {"O1": [10.08, 2.67, 7.03], "O2": [6.6, 0.81, 3.03], "O3": [1.36, 6.99, 7.25], "O4": [3.78, 0.42, 7.86], "O5": [0.48, 7.33, 9.8], "O6": [8.26, 4.22, 11.68], "O7": [0.49, 2.14, 9.58], "O8": [6.89, 9.37, 9.47], "O9": [7.6, 3.61, 7.08], "O10": [2.51, 10.36, 0.51], "O11": [4.69, 9.65, 7.81], "O12": [7.02, 8.35, 1.96], "O13": [11.04, 9.82, 5.12], "O14": [7.84, -1.3, 3.63], "O15": [6.18, 9.3, 5.57], "O16": [6.3, 3.47, 1.63], "O17": [4.39, 12.11, 4.33], "O18": [3.3, 6.65, 11.03], "O19": [7.62, 5.57, 5.23], "O20": [2.9, 8.93, 9.8], "O21": [3.16, 3.26, 3.51], "O22": [10.96, 4.2, 2.57], "O23": [5.86, 11.61, 6.14], "O24": [5.0, 9.76, 3.15], "O25": [5.49, 5.91, 6.39], "O26": [0.71, 3.21, 4.6], "O27": [2.99, 5.38, 8.45], "O28": [10.39, 6.23, 0.28], "O29": [1.05, 8.03, 0.74], "O30": [7.23, 1.32, 10.94], "O31": [9.91, 0.61, 10.91], "O32": [1.83, 5.92, 3.08], "O33": [3.13, 7.97, 2.15], "O34": [2.7, 1.44, 5.53], "O35": [10.83, 11.57, 8.2], "O36": [8.93, 3.02, 9.53], "O37": [5.44, 6.15, 1.56], "O38": [9.92, 4.56, 5.12], "O39": [10.57, 9.06, 7.38], "O40": [4.81, 8.71, 12.05], "O41": [4.74, -0.13, -0.85], "O42": [8.76, 2.34, 4.22], "O43": [1.4, 4.73, 10.34], "O44": [5.26, 4.44, 10.68], "O45": [5.44, 7.28, 4.06], "O46": [7.19, 8.03, 7.38], "O47": [10.53, 6.99, 5.65], "O48": [8.61, 5.39, 2.57], "O49": [8.7, 2.24, 1.59], "O50": [7.46, 10.57, 0.38], "O51": [10.63, 3.26, 0.09], "O52": [1.69, 3.47, 1.33], "O53": [5.51, 6.9, 9.08], "O54": [4.97, 2.94, 6.67], "O55": [10.93, 4.89, 8.23], "O56": [8.29, 5.77, 8.56], "O57": [1.56, 8.15, 4.63], "O58": [6.59, 11.63, 8.61], "O59": [1.82, 9.71, 7.11], "O60": [1.99, 11.42, 9.68], "O61": [3.05, 2.33, 10.8], "O62": [9.18, 7.98, 10.01], "O63": [1.12, 0.97, 0.16], "O64": [9.67, 8.7, 1.1], "O65": [7.14, 6.5, 11.04], "O66": [0.72, 9.73, 2.76], "O67": [3.63, 1.03, 1.75], "O68": [6.24, 3.42, 4.28], "O69": [1.26, 0.86, 3.19], "O70": [10.63, 0.6, 5.22], "O71": [8.32, 10.63, 6.8], "O72": [10.82, 6.96, 3.08], "O73": [11.19, 9.85, 10.6], "O74": [8.25, 7.74, 4.51], "O75": [9.77, 11.05, 2.4], "Ta76": [10.14, 10.75, 6.67], "Ta77": [4.39, 1.2, 6.33], "Ta78": [9.17, 4.08, 8.09], "Ta79": [6.02, 10.81, 4.24], "Ta80": [3.07, 0.58, 0.01], "Ta81": [1.41, 4.15, 3.03], "Ta82": [7.3, 2.46, 2.95], "Ta83": [11.18, 10.98, 3.55], "Ta84": [1.27, 3.03, 11.06], "Ta85": [6.26, 4.25, 5.96], "Ta86": [4.24, 5.78, 9.75], "Ta87": [8.92, 2.14, 11.29], "Ta88": [6.42, 4.98, 0.48], "Ta89": [9.8, 4.78, 1.17], "Ta90": [3.02, 1.44, 3.56], "Ta91": [6.43, 11.18, 10.41], "Ta92": [1.08, 5.91, 8.8], "Ta93": [5.16, 7.96, 2.25], "Ta94": [10.33, 2.7, 5.2], "Ta95": [8.29, 9.75, 1.81], "Ta96": [1.19, 7.81, 2.8], "Ta97": [0.49, 8.29, 6.22], "Ta98": [10.72, 8.1, 11.14], "Ta99": [2.96, 10.22, 8.42], "Ta100": [6.54, 9.98, 7.49], "Ta101": [7.51, 7.32, 9.38], "Ta102": [2.94, 8.55, 11.71], "Ta103": [0.22, 0.26, 10.04], "Ta104": [6.63, 7.31, 5.51], "Ta105": [9.4, 6.22, 4.26], "B106": [6.51, 3.07, 9.27]}}, "gap_in_hse06_ev": 5.05, "gap_in_r2scan_ev": 3.94, "levels": [{"charges": "+3/+2", "above_valence_edge_in_hse06_ev": 4.2, "below_conduction_edge_in_hse06_ev": 0.85, "above_valence_edge_in_r2scan_ev": 3.47, "notes_on_hse06": ["Here the spin changes on the atoms beside the B, and hardly on the B itself."]}, {"charges": "+2/+1", "above_valence_edge_in_hse06_ev": 3.82, "below_conduction_edge_in_hse06_ev": 1.24, "above_valence_edge_in_r2scan_ev": 2.99, "notes_on_hse06": ["Here the spin changes on the atoms beside the B, and hardly on the B itself."]}, {"charges": "+3/+1", "above_valence_edge_in_hse06_ev": 4.01, "below_conduction_edge_in_hse06_ev": 1.04, "above_valence_edge_in_r2scan_ev": 3.23}], "vertical_levels": [{"from_charge": "+2", "to_charge": "+3", "above_valence_edge_in_hse06_ev": 2.9, "below_conduction_edge_in_hse06_ev": 2.15}, {"from_charge": "+1", "to_charge": "+2", "above_valence_edge_in_hse06_ev": 1.74, "below_conduction_edge_in_hse06_ev": 3.31}], "states_in_hse06": [{"charge": "+3", "unpaired_electrons": 0, "lowest_of_the_charges_tried_at_fermi_levels": "below 4.01 eV", "formation_energy_in_r2scan_ev": -8.15, "correction_included_in_hse06_ev": 0.47, "bonds_of_the_added_B": "O at 1.35, O at 1.37, O at 1.42 Å", "other_minima": [{"uncorrected_energy_over_this_in_hse06_ev": 0.31, "unpaired_electrons": 0}], "unpaired_electrons_tried_in_either_method": [0], "starts": {"HSE06": 2, "r²SCAN": 13}, "largest_force_ev_per_angstrom": 0.009, "relaxed_positions_of_atoms_that_moved_over_0.15_angstrom": {"O1": [10.01, 2.51, 6.99], "O2": [6.81, 0.66, 3.13], "O3": [1.51, 7.14, 7.38], "O6": [8.32, 4.19, 11.98], "O7": [-0.34, 2.14, 10.17], "O8": [6.81, 8.93, 9.53], "O11": [4.86, 9.89, 8.35], "O12": [6.95, 8.44, 1.75], "O14": [7.79, -1.53, 3.65], "O15": [6.05, 9.26, 5.66], "O18": [3.34, 6.7, 10.89], "O20": [2.75, 8.99, 9.77], "O22": [11.05, 4.46, 2.82], "O23": [5.86, 11.52, 6.29], "O25": [5.47, 5.83, 6.19], "O26": [0.75, 3.31, 4.71], "O27": [2.91, 5.19, 8.5], "O28": [10.3, 6.34, 0.39], "O30": [7.42, 1.84, 10.3], "O31": [9.22, 0.44, 10.25], "O32": [1.97, 6.02, 3.13], "O33": [3.24, 8.02, 1.94], "O35": [10.96, 11.71, 8.14], "O36": [9.15, 3.62, 9.52], "O38": [9.82, 4.55, 5.5], "O39": [10.76, 9.17, 7.41], "O40": [4.85, 8.91, 11.71], "O41": [4.54, -0.13, -0.93], "O42": [9.13, 2.49, 3.77], "O43": [1.15, 4.59, 10.3], "O44": [5.13, 4.29, 10.77], "O45": [5.54, 7.3, 3.94], "O47": [10.74, 7.01, 5.72], "O48": [8.67, 5.54, 2.8], "O49": [8.54, 1.8, 1.18], "O50": [7.08, 10.69, 0.37], "O51": [10.61, 3.37, 0.53], "O52": [1.68, 3.61, 1.41], "O53": [5.54, 6.54, 8.89], "O54": [4.95, 2.93, 6.51], "O55": [11.1, 4.92, 7.95], "O56": [8.41, 5.88, 8.11], "O58": [6.91, 11.33, 9.18], "O59": [2.04, 9.81, 7.04], "O60": [1.77, 11.48, 9.61], "O61": [2.8, 2.31, 10.81], "O62": [9.14, 7.82, 9.94], "O63": [0.97, 0.9, 0.15], "O64": [9.48, 8.84, 0.99], "O65": [7.19, 6.13, 10.83], "O68": [6.6, 3.24, 4.25], "O71": [8.36, 10.59, 6.98], "O73": [10.96, 9.89, 10.6], "O74": [8.34, 7.74, 4.75], "Ta78": [9.3, 4.16, 7.79], "Ta81": [1.5, 4.26, 3.15], "Ta82": [7.5, 2.28, 2.74], "Ta84": [1.1, 3.04, 11.28], "Ta85": [6.33, 4.14, 5.85], "Ta86": [4.23, 5.61, 9.72], "Ta87": [9.19, 2.37, 11.04], "Ta88": [6.38, 4.81, 0.48], "Ta89": [9.81, 4.95, 1.43], "Ta91": [5.83, 10.16, 10.66], "Ta95": [8.18, 9.89, 1.75], "Ta97": [0.67, 8.37, 6.26], "Ta98": [10.56, 8.03, 11.08], "Ta99": [2.96, 10.38, 8.48], "Ta101": [7.49, 7.05, 9.24], "Ta102": [2.75, 8.51, 11.63], "Ta103": [0.05, 0.18, 10.05], "Ta105": [9.46, 6.25, 4.49], "B106": [7.86, 0.64, 9.85]}}, {"charge": "+2", "unpaired_electrons": 1, "carriers": "on or beside the defect", "formation_energy_in_r2scan_ev": -4.68, "correction_included_in_hse06_ev": 0.23, "bonds_of_the_added_B": "O at 1.35, O at 1.37, O at 1.42 Å", "atoms_with_most_spin": [{"atom": "Ta91", "spin": 0.67, "from_the_added_atom_angstrom": 2.8, "bonds": "O at 1.92, O at 1.96, O at 1.99, O at 2.11, O at 2.15, O at 2.52 Å"}], "other_minima": [{"uncorrected_energy_over_this_in_hse06_ev": 0.09, "unpaired_electrons": 1}], "unpaired_electrons_tried_in_either_method": [1], "starts": {"HSE06": 2, "r²SCAN": 19}, "largest_force_ev_per_angstrom": 0.03, "relaxed_positions_of_atoms_that_moved_over_0.15_angstrom": {"O1": [9.99, 2.52, 6.98], "O2": [6.77, 0.71, 3.15], "O3": [1.49, 7.13, 7.36], "O6": [8.32, 4.21, 11.97], "O7": [-0.36, 2.14, 10.17], "O8": [6.91, 9.0, 9.45], "O11": [4.84, 9.86, 8.31], "O14": [7.79, -1.47, 3.66], "O15": [6.04, 9.27, 5.67], "O20": [2.76, 9.0, 9.8], "O22": [11.03, 4.41, 2.83], "O25": [5.44, 5.84, 6.18], "O26": [0.75, 3.31, 4.73], "O27": [2.92, 5.22, 8.51], "O30": [7.39, 1.86, 10.32], "O31": [9.18, 0.46, 10.25], "O32": [1.94, 6.0, 3.18], "O35": [10.93, 11.72, 8.14], "O36": [9.13, 3.62, 9.51], "O38": [9.82, 4.56, 5.5], "O39": [10.74, 9.18, 7.42], "O40": [4.82, 8.91, 11.89], "O41": [4.45, -0.16, -0.98], "O42": [9.1, 2.49, 3.79], "O43": [1.14, 4.57, 10.28], "O44": [5.13, 4.32, 10.75], "O47": [10.7, 7.04, 5.72], "O48": [8.65, 5.53, 2.79], "O49": [8.53, 1.82, 1.19], "O50": [7.14, 10.57, 0.42], "O51": [10.59, 3.36, 0.53], "O52": [1.67, 3.63, 1.4], "O53": [5.54, 6.61, 8.91], "O54": [4.94, 2.92, 6.51], "O55": [11.09, 4.92, 7.95], "O56": [8.41, 5.89, 8.11], "O58": [6.89, 11.38, 9.12], "O59": [2.03, 9.79, 7.07], "O60": [1.74, 11.48, 9.61], "O61": [2.79, 2.31, 10.8], "O62": [9.16, 7.79, 9.97], "O63": [0.94, 0.91, 0.15], "O64": [9.54, 8.79, 1.02], "O65": [7.17, 6.17, 10.83], "O68": [6.57, 3.29, 4.24], "O71": [8.36, 10.61, 6.94], "O73": [10.94, 9.89, 10.6], "O74": [8.31, 7.75, 4.69], "Ta78": [9.29, 4.18, 7.79], "Ta81": [1.48, 4.25, 3.16], "Ta82": [7.48, 2.31, 2.74], "Ta84": [1.09, 3.03, 11.28], "Ta85": [6.32, 4.16, 5.85], "Ta87": [9.16, 2.38, 11.04], "Ta89": [9.81, 4.95, 1.43], "Ta91": [5.84, 10.23, 10.59], "Ta97": [0.65, 8.38, 6.26], "Ta99": [2.96, 10.37, 8.5], "Ta101": [7.51, 7.09, 9.24], "Ta103": [0.03, 0.18, 10.04], "Ta105": [9.44, 6.26, 4.48], "B106": [7.83, 0.66, 9.86]}}, {"charge": "+1", "unpaired_electrons": 0, "carriers": "on or beside the defect", "lowest_of_the_charges_tried_at_fermi_levels": "above 4.01 eV", "formation_energy_in_r2scan_ev": -1.7, "correction_included_in_hse06_ev": 0.09, "bonds_of_the_added_B": "O at 1.32, O at 1.36, Ta at 2.17 Å", "unpaired_electrons_tried_in_either_method": [0, 2], "starts": {"HSE06": 1, "r²SCAN": 33}, "largest_force_ev_per_angstrom": 0.021, "relaxed_positions_of_atoms_that_moved_over_0.15_angstrom": {"O1": [10.05, 2.53, 6.96], "O2": [6.65, 0.78, 3.18], "O3": [1.47, 7.12, 7.3], "O6": [8.29, 4.24, 11.86], "O8": [6.88, 9.14, 9.41], "O11": [4.71, 9.7, 8.0], "O18": [3.43, 6.75, 10.98], "O30": [7.26, 1.91, 10.28], "O31": [9.75, 0.65, 10.77], "O36": [9.23, 3.39, 9.5], "O38": [9.86, 4.54, 5.39], "O40": [4.87, 8.99, 11.98], "O41": [4.39, -0.32, -1.05], "O42": [8.98, 2.46, 3.88], "O48": [8.7, 5.45, 2.69], "O49": [8.39, 1.92, 1.32], "O50": [7.28, 10.52, 0.48], "O53": [5.59, 6.71, 8.96], "O55": [11.12, 4.89, 7.99], "O56": [8.45, 5.83, 8.29], "O58": [6.52, 11.49, 8.95], "O65": [7.19, 6.33, 10.9], "O68": [6.4, 3.32, 4.33], "Ta78": [9.34, 4.12, 7.87], "Ta87": [8.96, 2.29, 11.16], "Ta91": [5.94, 10.33, 10.68], "Ta101": [7.56, 7.16, 9.27], "B106": [6.78, 0.7, 10.08]}}]}